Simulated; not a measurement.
{"formula": "HfZr2Zn", "space_group": "P4/mmm", "property": "electric field gradients and quadrupole couplings", "method": {"name": "r²SCAN", "program": "dft", "known_error": "In our tests on 74 crystals, 83 quadrupole couplings of various elements lay typically 10% from the measured ones, and within 25% four times in five, though small ones can be far off."}, "notes": ["The gradients are for atoms at rest. Vzz is the tensor's principal value of largest size. A coupling is the size of eQVzz/h, for the isotope's tabulated quadrupole moment Q (Stone, IAEA, INDC(NDS)-0833, 2021).", "Spin–orbit coupling is left out, which can move the gradients at and beside Hf. In our tests it moved some heavy elements' by next to nothing, and Bi's in Bi₂Se₃ by over half."], "caution": "Some of these results are doubtful; see the notes after them.", "values": {"sites": {"Hf": {"Vzz_1e21_V_per_m2": 0.31, "asymmetry": 0.0, "isotope": "177Hf", "quadrupole_coupling_size_MHz": 24.9, "highest_NQR_line_MHz": 5.34}, "Zr": {"Vzz_1e21_V_per_m2": -0.39, "asymmetry": 0.0, "isotope": "91Zr", "quadrupole_coupling_size_MHz": 1.65, "highest_NQR_line_MHz": 0.496}, "Zn": {"Vzz_1e21_V_per_m2": -1.84, "asymmetry": 0.0, "Vzz_axis": "along c", "isotope": "67Zn", "quadrupole_coupling_size_MHz": 5.43, "highest_NQR_line_MHz": 1.63}}}, "structure": {"cell": {"a": 3.212, "c": 8.07}, "sites": [["Hf", "1a", 0, 0, 0], ["Zr", "2h", 0.5, 0.5, 0.2719], ["Zn", "1b", 0, 0, 0.5]], "relaxed_in": "r²SCAN", "starting_structure": "a calculated one from the Alexandria database"}, "ground_state": {"method": "r²SCAN", "program": "dft", "energy_above_hull_meV_per_atom": 34, "magnetic_order": "none"}, "notes_on_the_results": {"notes": ["At Hf and Zr, a coarser mesh of k-points may change the gradient by up to a quarter, or by 0.04 × 10²¹ V/m² where it is small."]}, "run_times": {"this_property": ["r²SCAN single point with electric field gradients (4 atoms, 12,168 k-points): 14 s on 16 vCPUs (AMD EPYC).", "r²SCAN single point with electric field gradients (4 atoms, 4,536 k-points): 23 s on 4 vCPUs (AMD EPYC).", "Together these used 5.3 vCPU-minutes."]}}